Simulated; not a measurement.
{"formula": "Mn2BrCl5", "space_group": "Amm2", "property": "band gap", "method": {"name": "HSE06, without phonons or spin–orbit coupling", "program": "The DFT code, with its own PAW data", "known_error": "We have no test on such magnets, and in our tests on 44 magnetic insulators of 3d metals HSE06 missed the measured gap by 0.7 eV on average."}, "notes": ["HSE06 can hold up moments and open a false gap in a compound that is really a metal, as many with one d electron or a mixed valence are.", "The remaining notes are on the crystal's structure and ground state.", "r²SCAN+U+rVV10 can choose the wrong magnetic order, or give one to a crystal that really has none."], "caution": "The crystal's structure or ground state is in some doubt; see the notes after the results.", "values": {"band_gap_eV": 0.67, "gap_type": null, "least_direct_gap_eV": null, "sizes_of_the_largest_moments_within_atomic_spheres_μB": {"Mn": 4.02, "Br": 0.11}}, "structure": {"cell": {"a": 6.047, "b": 10.461, "c": 6.124}, "sites": [["Mn", "4c", 0.2523, 0, 0], ["Br", "2a", 0, 0, 0.3346], ["Cl", "2b", 0.5, 0, 0.6921], ["Cl", "4d", 0, 0.1555, 0.8537], ["Cl", "4e", 0.5, 0.1561, 0.152]], "relaxed_in": "r²SCAN+U+rVV10 (U = 1.7 eV on Mn)", "starting_structure": "a calculated one from the Open Quantum Materials Database"}, "ground_state": {"method": "r²SCAN+U+rVV10", "program": "dft", "energy_above_hull_meV_per_atom": 140, "band_gap_eV": 0.0, "magnetic_order": "ferromagnetic", "kind_of_order_is_decided_in_this_method": false}, "notes_on_the_results": {"notes": ["By itself the majority spin has a gap of 0.67 eV, and the minority spin one of 3.38.", "The band edges were sought over the whole zone, but the least direct gap wasn't.", "HSE06's state is the lowest that the DFT code found in a search among other orbitals, spin states and valences, in the ground state's cell and magnetic order.", "It lies 21 meV per atom below the state that HSE06 reaches without a search, which has no gap.", "Its electrons have less symmetry than the structure, which wasn't relaxed in that state.", "A distortion would probably widen the gap.", "The search can miss a lower state, and doesn't try orders of the charges or orbitals that need a larger cell.", "The gap is from a k-mesh of 105 points, and changes by under 1% on one of 280.", "The structure was relaxed as a metal's, since r²SCAN+U+rVV10 leaves it no gap.", "The remaining notes are on the crystal's structure and ground state.", "Started from a learned potential's guess instead, DFT relaxes the crystal into another form, with space group P1 and 25.05 Å³ per atom, which is 34 meV per atom lower, and which the energy above the hull doesn't count.", "The crystal comes out as a metal with its U, which suits insulators: a U favours moments, and an order of charges or orbitals that would open a gap can be missed."]}, "run_times": {"this_property": ["HSE06 single point (8 atoms, 105 k-points, spin-polarised): 70 s on 16 vCPUs (Intel Xeon).", "HSE06 search for a lower state of the electrons (8 atoms, 105 k-points, spin-polarised): 8.3 min on 16 vCPUs (Intel Xeon).", "HSE06 single point with a search for the band edges (8 atoms, 105 k-points, spin-polarised): 89 s on 16 vCPUs (Intel Xeon).", "HSE06 single point with a search for the band edges, on a denser k-mesh (8 atoms, 280 k-points, spin-polarised): 2.6 min on 16 vCPUs (Intel Xeon).", "Together these used 3.6 vCPU-hours."]}}